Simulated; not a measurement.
{"formula": "Ni6GaSn", "space_group": "P4/mmm", "property": "Mössbauer parameters", "of": {"nucleus": "119Sn"}, "method": {"name": "r²SCAN", "program": "dft", "known_error": "In our tests its isomer shifts missed 27 measured ones by 0.12 mm/s on average, and its splittings were typically a quarter off, and too large for tin(II)."}, "notes": ["The parameters are for atoms at rest. Velocities are for the γ ray of 23.87 keV. The splitting has the sign of eQVzz, for the excited level's tabulated quadrupole moment Q of −132 mb (Stone, IAEA, INDC(NDS)-0833, 2021).", "The hyperfine field rests on the calculated magnetic order, leaves out its orbital and dipolar parts, and isn't given as a value. At Sb in Pd₂MnSb it was 15% too large (Phys. Rev. C 13, OSTI 7362589).", "The isomer shift is against CaSnO₃ or SnO₂, from the density at the nucleus by a straight line that is fitted to the measured shifts of 27 sites. How well it ranks similar crystals hasn't been tested.", "Spin–orbit coupling is left out, which can move the gradients at and beside Sn. In our tests it moved some heavy elements' by next to nothing, and Bi's in Bi₂Se₃ by over half.", "The gradients are those of the magnetic state, whose order, uneven filling of the orbitals or slight distortion can give a site a gradient or an asymmetry that the structure's symmetry forbids.", "The remaining notes are on the crystal's structure and ground state.", "r²SCAN can give a metal moments that are too large, or that the real one lacks, and can choose the wrong order."], "caution": "The crystal's structure or ground state is in some doubt; see the notes after the results.", "structure": {"cell": {"a": 3.631, "c": 7.177}, "sites": [["Ni", "1a", 0, 0, 0], ["Ni", "1b", 0, 0, 0.5], ["Ni", "4i", 0, 0.5, 0.2369], ["Ga", "1c", 0.5, 0.5, 0], ["Sn", "1d", 0.5, 0.5, 0.5]], "relaxed_in": "r²SCAN", "starting_structure": "a calculated one, made by putting other elements into a structure from the Materials Project or the Crystallography Open Database and relaxing it with the learned potential PET-OMat"}, "values": {"sites": {"Sn": {"isomer_shift_mm_per_s": 1.41, "quadrupole_splitting_mm_per_s": -0.21, "Vzz_1e21_V_per_m2": 2.51, "asymmetry": 0, "Vzz_axis": "along c", "contact_hyperfine_field_T": null}}}, "ground_state": {"method": "r²SCAN", "program": "dft", "energy_above_hull_meV_per_atom": 9, "magnetic_order": "antiferromagnetic", "kind_of_order_is_decided_in_this_method": false}, "notes_on_the_results": {"notes": ["At Sn the calculation gives a contact hyperfine field of zero.", "By Löwdin's projections, Sn's valence shell holds 1.46 s and 3.02 p electrons, of which the p orbital along the axis of Vzz holds 0.99 electrons, and the two across it 1.02 each on average. These counts move charge from anions to cations, so they compare only between sites with like neighbours, and to about 0.03 electron. In our tests an imbalance of under 0.2 electron followed the gradient poorly. In a few test crystals an s electron was worth about +3.6 mm/s of shift, and a p electron −0.4.", "The remaining notes are on the crystal's structure and ground state.", "The magnetic order is undecided, since the lowest states are too close to rank with confidence."]}, "run_times": {"this_property": ["r²SCAN single point with electric field gradients, 2 runs (16 atoms, spin-polarised): 24 s (484 k-points) and 57 s (972 k-points) on 16 vCPUs (AMD EPYC).", "r²SCAN single point (16 atoms, 484 k-points, spin-polarised): 36 s on 16 vCPUs (AMD EPYC).", "Together these used 31 vCPU-minutes."]}}